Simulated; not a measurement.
{"formula": "KSbS2", "space_group": "C2/c", "property": "surface energy and band edges", "of": {"face": "(0 1 0)", "termination": "K, with Sb at 0.39 Å beneath it as cut"}, "method": {"name": "r²SCAN+rVV10 on a slab, with HSE06 for the band edges that are marked so", "program": "dft", "known_error": "In our tests on ten faces, ionisation energies were on average 0.4 eV off in HSE06 and 0.8 in r²SCAN, and up to 1.1 and 1.7 too low (MgO), and seven faces' affinities 0.3 and 0.4 eV off on average, and up to 0.9 and 1.2; the surface energy is untested."}, "notes": ["The cut breaks 7.8 K–S (3.17 Å) bonds per nm², for the two new faces together.", "The slab is bare and stoichiometric. A learned potential (PET-OMat) chose its cut and starting positions, from which r²SCAN+rVV10 relaxed it, with its middle held. A reconstruction may have been missed.", "The values leave out spin–orbit coupling.", "The remaining notes are on the crystal's structure and ground state.", "The gap in r²SCAN+rVV10 is typically 20 to 30% too narrow, by our tests."], "structure": {"cell": {"a": 8.845, "b": 8.908, "c": 6.871, "beta": 122.15}, "sites": [["K", "4e", 0, 0.14, 0.25], ["Sb", "4e", 0, 0.5962, 0.25], ["S", "8f", 0.2037, 0.425, 0.2235]], "relaxed_in": "r²SCAN+rVV10", "starting_structure": "a calculated one from the Materials Project", "slab": {"atoms": 40, "thickness_A": 22.3, "surface_cell": {"a": 6.87, "b": 7.8, "gamma": 106.1}}}, "values": {"surface_energy_J_per_m2": 0.27, "ionisation_energy_eV": 4.2, "electron_affinity_eV": 2.5, "ionisation_energy_hse06_eV": 4.44, "electron_affinity_hse06_eV": 2.24, "gap_at_face_eV": 1.7, "tensile_surface_stress_averaged_over_directions_N_per_m": 0.2, "outer_atoms_move_out_from_slab_middle_A": {"K": -0.01}}, "ground_state": {"method": "r²SCAN+rVV10", "program": "dft", "energy_above_hull_meV_per_atom": 0, "magnetic_order": "none"}, "run_times": {"this_property": ["The learned potential PET-OMat, first guess at the structure, which DFT may not use (8 atoms): 8 s on 4 vCPUs (AMD EPYC).", "The learned potential PET-OMat, screening and relaxations of candidate slabs, 3 runs (at most 128 atoms): from 37 s (1 face) to 2.0 min (13 faces) on 16 vCPUs, summing to 3.3 min.", "r²SCAN+rVV10 relaxation in a fixed cell (24 atoms, 9 k-points, cell with vacuum, 9 steps): 2.5 min on 4 vCPUs (Intel Xeon Platinum 8124M).", "r²SCAN+rVV10 single point, 4 runs: from 6 s (8 atoms, 54 k-points) to 49 s (24 atoms, 16 k-points, cell with vacuum) on 4 vCPUs (Intel Xeon 6975P-C), summing to 75 s.", "r²SCAN+rVV10 relaxation in a fixed cell, 5 runs (9 k-points, cell with vacuum): from 17 s (24 atoms, 7 steps) to 26 s (32 atoms, 5 steps) on 16 vCPUs (AMD EPYC), summing to 1.8 min.", "r²SCAN+rVV10 single point, 5 runs (cell with vacuum): from 9 s (24 atoms, 12 k-points) to 18 s (32 atoms, 16 k-points) on 16 vCPUs (AMD EPYC), summing to 62 s.", "r²SCAN+rVV10 single point, 3 runs (24 atoms, 4 k-points, cell with vacuum): 16 to 22 s each on 4 vCPUs (AMD EPYC), summing to 59 s.", "r²SCAN+rVV10 single point with band energies, 3 runs (bands at 20 k-points, cell with vacuum): from 28 s (32 atoms, 12 k-points) to 44 s (32 atoms, 16 k-points) on 16 vCPUs (AMD EPYC), summing to 1.7 min.", "r²SCAN+rVV10 single point with band energies (8 atoms, 36 k-points, bands at 1 k-point): 6 s on 4 vCPUs (AMD EPYC).", "HSE06 single point with band energies (8 atoms, 36 k-points, bands at 2 k-points): 12 s on 16 vCPUs (AMD EPYC).", "HSE06 single point, 3 runs (24 atoms, 4 k-points, cell with vacuum): 19 to 26 s each on 16 vCPUs (AMD EPYC), summing to 65 s.", "Together these used 2.8 vCPU-hours.", "These runs were for 3 cuts of its faces together."]}}